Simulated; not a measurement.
{"formula": "CdInSbSe", "space_group": "R3m", "property": "Seebeck coefficient against doping and temperature", "of": {"carriers": "holes"}, "method": {"name": "Boltzmann equation at a constant relaxation time, on r²SCAN's bands with spin–orbit coupling and without rVV10", "program": "The DFT code and BoltzTraP2 26.3.1", "known_error": "In our tests on six undoped semimetals at 300 K, it had the wrong sign in four, and missed the measured coefficients by 9 to 177 μV/K. In later tests with the DFT code on ScAs and WSi₂, whose bands overlap by over 1 eV, it had the right signs, and missed their small coefficients by up to 7 μV/K. In our tests on 18 doped crystals with gaps under 1 eV in r²SCAN, it missed 76 measured coefficients by 24 μV/K in the median, and nine in ten by under 100."}, "notes": ["BoltzTraP2 interpolated the bands from 162 k-points that symmetry leaves distinct, and misses further points near the edges by about 6 meV.", "The undoped values hang on the gap, and the coefficient above all on the assumption that electrons and holes have the same relaxation time.", "Each mass is that of one parabolic band with as many holes and the same conductivity or Seebeck coefficient. Those are of the holes alone, and count the undoped crystal's own among them.", "The values without an axis are for grains of all orientations side by side.", "While one sign of carrier conducts, the coefficient depends on how the relaxation time changes with energy, and not on its length. The second set of values has scattering in proportion to the density of states, which in doped crystals missed measurements by more, nearly always falling short, and sometimes had the wrong sign.", "Doping only moves the Fermi level in the static crystal's bands, which is crude at 10²¹ per cm³. Phonon drag and polarons are left out, and whether the crystal can be so doped or so heated isn't calculated.", "The remaining notes are on the crystal's structure and ground state.", "With spin–orbit coupling a gap in r²SCAN+rVV10 is usually too narrow, so it needn't be nearer the real one than the gap without."], "caution": "Some of these results are doubtful; see the notes after them.", "structure": {"cell": {"a": 4.493, "c": 21.742}, "sites": [["Cd", "3a", 0, 0, 0], ["In", "3a", 0, 0, 0.506], ["Sb", "3a", 0, 0, 0.1282], ["Se", "3a", 0, 0, 0.6278]], "relaxed_in": "r²SCAN+rVV10", "starting_structure": "a guess, made by putting other elements into a structure that a learned potential had relaxed, and scaling its cell"}, "values": {"net_doping_per_cm3": [1e+18, 1e+19, 1e+20, 1e+21], "seebeck_coefficient_microvolt_per_K": {"300 K": [92, 141, 58, null], "600 K": [7, 140, 109, null], "900 K": [-17, 59, 146, null]}, "seebeck_coefficient_with_scattering_by_density_of_states_microvolt_per_K": {"300 K": [-80, 12, 8, null], "600 K": [-74, -72, 6, null], "900 K": [-68, -75, -27, null]}, "seebeck_coefficient_by_axis_microvolt_per_K": {"a": {"300 K": [116, 145, 59, null], "600 K": [52, 166, 110, null], "900 K": [34, 108, 150, null]}, "c": {"300 K": [-76, 90, 20, null], "600 K": [-166, -97, 65, null], "900 K": [-172, -171, 44, null]}}, "conductivity_over_relaxation_time_1e18_per_ohm_m_s": {"300 K": [0.42, 1.5, 8.0, null], "600 K": [1.2, 1.5, 7.2, null], "900 K": [2.2, 2.2, 6.5, null]}, "conductivity_over_relaxation_time_by_axis_1e18_per_ohm_m_s": {"a": {"300 K": [0.55, 2.1, 12, null], "600 K": [1.4, 2.0, 10, null], "900 K": [2.5, 2.7, 9.4, null]}, "c": {"300 K": [0.16, 0.29, 0.66, null], "600 K": [0.72, 0.43, 0.66, null], "900 K": [1.6, 1.2, 0.74, null]}}, "undoped_seebeck_coefficient_microvolt_per_K": {"300 K": -3, "600 K": -15, "900 K": -25}, "undoped_seebeck_coefficient_with_scattering_by_density_of_states_microvolt_per_K": {"300 K": -83, "600 K": -71, "900 K": -67}, "undoped_seebeck_coefficient_by_axis_microvolt_per_K": {"a": {"300 K": 25, "600 K": 29, "900 K": 24}, "c": {"300 K": -139, "600 K": -167, "900 K": -171}}, "undoped_conductivity_over_relaxation_time_1e18_per_ohm_m_s": {"300 K": 0.4, "600 K": 1.2, "900 K": 2.2}, "undoped_conductivity_over_relaxation_time_by_axis_1e18_per_ohm_m_s": {"a": {"300 K": 0.49, "600 K": 1.4, "900 K": 2.5}, "c": {"300 K": 0.2, "600 K": 0.8, "900 K": 1.7}}, "undoped_carriers_of_each_sign_per_cm3": {"300 K": 7.4e+17, "600 K": 3.3e+18, "900 K": 8.2e+18}, "fermi_level_below_the_valence_band_top_eV": {"300 K": [-0.01, 0.05, 0.19, null], "600 K": [-0.06, 0.0, 0.16, null], "900 K": [-0.1, -0.05, 0.13, null]}, "conductivity_mass_in_electron_masses": {"300 K": [0.16, 0.19, 0.35, null], "600 K": [0.25, 0.27, 0.39, null], "900 K": [0.35, 0.36, 0.45, null]}, "seebeck_mass_in_electron_masses": {"300 K": [0.24, 0.28, 0.43, null], "600 K": [0.34, 0.35, 0.44, null], "900 K": [0.41, 0.41, 0.47, null]}, "highest_power_factor_over_relaxation_time_1e10_W_per_m_K2_s": {"300 K": 3.2, "600 K": 8.6, "900 K": 17}, "doping_at_that_power_factor_per_cm3": {"300 K": 2e+19, "600 K": 8e+19, "900 K": 9e+20}, "seebeck_coefficient_at_that_power_factor_microvolt_per_K": {"300 K": 110, "600 K": 119, "900 K": 70}, "with_a_coefficient_of_at_least_100_microvolt_per_K": {"highest_power_factor_over_relaxation_time_1e10_W_per_m_K2_s": {"900 K": 15}, "doping_at_that_power_factor_per_cm3": {"900 K": 3e+20}, "seebeck_coefficient_at_that_power_factor_microvolt_per_K": {"900 K": 108}}, "gap_of_these_bands_eV": 0.01}, "ground_state": {"method": "r²SCAN+rVV10", "program": "dft", "energy_above_hull_meV_per_atom": 35, "magnetic_order": "none"}, "notes_on_the_results": {"notes": ["The undoped crystal's own electrons and holes change the coefficient by 10 μV/K or more up to 10¹⁸ per cm³ at 300 K, up to 10¹⁹ at 600 K and up to 10²⁰ at 900 K, and the second set's often at heavier doping and lower temperature too. Those values, of which some even have their sign reversed, hang on the gap, and on giving electrons and holes the same relaxation time. r²SCAN usually makes a gap too narrow. HSE06 gives these bands a gap of 0.18 eV.", "The bands have next to no gap or overlap, against a gap of 0.15 eV without spin–orbit coupling. A narrow gap or an overlap can change much with the method, and these results with it.", "Within 0.3 eV of their top, the valence bands have maxima at a point near k = (0, 0, 0.19) (2 valleys). Here k is in the reciprocal axes of the conventional cell. Valleys with a barrier of under 15 meV between them count as one.", "A null Seebeck coefficient at one doping is where the Fermi level would lie over 0.5 eV beyond the gap, which wasn't calculated.", "The highest power factor is sought among the dopings of 10¹⁷ to 10²¹ per cm³ that give the coefficient the carriers' own sign, and leave the Fermi level within 0.5 eV of the gap. At 900 K it is still rising at one of those limits. At 900 K its coefficient is under 100 μV/K in size, so the carriers' own conduction of heat would leave a poor thermoelectric.", "The remaining notes are on the crystal's structure and ground state.", "In r²SCAN+rVV10, a gap as narrow as this crystal's is often half the real one, or less."]}, "run_times": {"this_property": ["r²SCAN single point, 2 runs (4 atoms): 6 s (108 k-points) and 10 s (338 k-points) on 4 vCPUs (AMD EPYC).", "r²SCAN single point with band energies, 3 runs (4 atoms, 196 k-points): from 7 s (bands at 3 k-points) to 12 s (bands at 98 k-points) on 4 vCPUs (AMD EPYC), summing to 27 s.", "r²SCAN+SOC single point with band energies, 2 runs (4 atoms, 196 k-points): 24 s (bands at 32 k-points) and 26 s (bands at 42 k-points) on 4 vCPUs (AMD EPYC).", "r²SCAN+SOC single point with band energies, 2 runs (4 atoms, 196 k-points): 10 s (bands at 54 k-points) and 11 s (bands at 58 k-points) on 16 vCPUs (AMD EPYC).", "BoltzTraP2, band interpolation and Boltzmann transport (4 atoms, 8 bands, 162 irreducible k-points): 13 s on 4 vCPUs (AMD EPYC).", "BoltzTraP2, band interpolation and search for valleys (4 atoms, 8 bands, 162 irreducible k-points): 16 s on 4 vCPUs (AMD EPYC).", "Together these used 14 vCPU-minutes."]}}